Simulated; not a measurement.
{"formula": "CdI2", "space_group": "P3m1", "property": "spin–orbit splittings at the band edges", "method": {"name": "r²SCAN with spin–orbit coupling", "program": "dft", "known_error": "In our tests on 11 semiconductors with no atom heavier than tellurium, r²SCAN's split-off energies were typically 5% under the measured ones (in Carrier and Wei, arXiv:cond-mat/0403409), while its gaps are usually too narrow, and its spin splittings have had only one test against measurement (Sakano et al., arXiv:1205.3005)."}, "notes": ["The bands, and so the gap, were made self-consistent with spin–orbit coupling, with no atom moved.", "Coordinates of k are in the reciprocal axes of the conventional cell.", "The remaining notes are on the crystal's structure and ground state.", "The gap of a halide in r²SCAN+rVV10 is typically 25 to 35% too narrow, by our tests.", "With spin–orbit coupling a gap in r²SCAN+rVV10 is usually too narrow, so it needn't be nearer the real one than the gap without."], "values": {"r²SCAN_gap_without_the_coupling_eV": 2.72, "r²SCAN_gap_with_the_coupling_eV": 2.42, "valence_top_at": "Γ", "conduction_bottom_at": "near k = (0, 0.49, 0.21)", "valence_spin_splitting_meV": 0, "valence_spin_splitting_coefficient_α_eV_Å": "under 0.05", "conduction_spin_splitting_meV": 4, "conduction_spin_splitting_coefficient_α_eV_Å": 0.07}, "measured": ["Measured on CdI2 (P63mc): band gap 3.47 eV (an indirect gap, at an unstated temperature, from the absorption edge).", "Measured on CdI2 (phase not stated): band gap 3.5 eV.", "Measured on CdI2 (phase not stated): band gap 3.1 eV (bulk)."], "structure": {"cell": {"a": 4.246, "c": 27.578}, "sites": [["Cd", "1a", 0, 0, 0], ["Cd", "1a", 0, 0, 0.25], ["Cd", "1a", 0, 0, 0.5001], ["Cd", "1b", "1/3", "2/3", 0.75], ["I", "1a", 0, 0, 0.6877], ["I", "1b", "1/3", "2/3", 0.1877], ["I", "1b", "1/3", "2/3", 0.4377], ["I", "1b", "1/3", "2/3", 0.9376], ["I", "1c", "2/3", "1/3", 0.0624], ["I", "1c", "2/3", "1/3", 0.3124], ["I", "1c", "2/3", "1/3", 0.5624], ["I", "1c", "2/3", "1/3", 0.8124]], "relaxed_in": "r²SCAN+rVV10", "starting_structure": "a calculated one from the Materials Project"}, "ground_state": {"method": "r²SCAN+rVV10", "program": "dft", "energy_above_hull_meV_per_atom": 0, "magnetic_order": "none"}, "notes_on_the_results": {"notes": ["Without the coupling, neither edge is a threefold level that lies clear of the other bands, so no split-off energy is given.", "Spins at the valence edge: the band's two branches lie within 1 meV of each other. Near Γ they have no splitting that is linear in k, or one with a coefficient under 0.05 eV Å.", "Spins at the conduction edge: the band's two branches lie 3.6 meV apart. The edge lies 0.053 Å⁻¹ from M, where time reversal makes them meet, and 2.7 meV lower than the band there. Near M they part by 2αk, with a linear coefficient α of 0.07 eV Å roughly along [2 1 0], under 0.05 along [0 1 0], and next to nothing at right angles to both. The spins keep mostly to one axis, along [0 1 0]. Their component along it makes up 91% of their squared length, with each direction of k weighted by its splitting squared. The points that are equivalent to it, or nearly, have other axes, and over them all the share is 50%. Rashba's pattern makes up 21% of the spins' squared length, with the same weights."]}, "run_times": {"this_property": ["r²SCAN single point, 2 runs (12 atoms): 25 s (27 k-points) and 70 s (144 k-points) on 4 vCPUs (Intel Xeon).", "r²SCAN single point with band energies, 3 runs (12 atoms, 27 k-points): from 52 s (bands at 11 k-points) to 86 s (bands at 27 k-points) on 4 vCPUs (Intel Xeon), summing to 3.5 min.", "r²SCAN+SOC single point with band energies (12 atoms, 27 k-points, with a search for the band edges over many further k-points): 92 s on 16 vCPUs (Intel Xeon).", "Together these used 45 vCPU-minutes."]}}